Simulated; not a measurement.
{"formula": "HoCoB5O10", "space_group": "P2_1/c", "property": "magnetic ordering temperature, exchange couplings and magnons", "method": {"name": "r²SCAN+U (U = 2.3 eV on Co) fit to collinear orders' energies, with a classical Monte Carlo", "program": "Our DFT code and UppASD 6.0.2", "known_error": "On oxides and fluorides with a U it was mostly too low, and came within a quarter of the measured ordering temperature for 7 of 9 in our first test but only 1 of 11 in a second, where it gave 0.1 to 2 times the measured one, and it was far too high for a ferromagnetic iodide."}, "notes": ["These values belong to the calculated collinear order, which may well not be the real one, and another order would have others.", "The couplings are from the energies of collinear orders, with the relaxed crystal held. 12 runs were made, in cells of up to 136 atoms. The k-meshes have 8 to 27 points.", "The model leaves out anisotropy, which can hold a collinear order against a small gain.", "The Curie–Weiss temperature is much rougher than an ordering temperature, and can have the wrong sign where couplings compete.", "A coupling's neighbours are the number of such pairs that an atom of its first site has, on average.", "With the same couplings, quantum spins S would have mean-field and Curie–Weiss temperatures (S + 1)/S times as large as these classical ones.", "With a U the couplings and magnons may still be too strong. Classical spins order too low, which can hide that in the temperature.", "The remaining notes are on the crystal's structure and ground state.", "Ho is calculated as trivalent, with its 4f electrons held in the core, so their moment and levels are left out. Its PAW file is pslibrary's, regenerated with an added f projector that was set by agreement with VASP.", "In our tests on oxides, the gap in r²SCAN with a U missed measured ones by 0.5 eV on average, and was about as often too wide as too narrow.", "r²SCAN+U can choose the wrong magnetic order, or give one to a crystal that really has none."], "caution": "Some of these results are doubtful; see the notes after them.", "structure": {"cell": {"a": 8.484, "b": 7.591, "c": 12.187, "beta": 129.92}, "sites": [["Ho", "4e", 0.0589, 0.1843, 0.2418], ["Co", "4e", 0.4684, 0.5967, 0.8692], ["B", "4e", 0.0825, 0.6752, 0.6023], ["B", "4e", 0.151, 0.6024, 0.9893], ["B", "4e", 0.2801, 0.0325, 0.0569], ["B", "4e", 0.3356, 0.5729, 0.252], ["B", "4e", 0.4748, 0.188, 0.9097], ["O", "4e", 0.0245, 0.7322, 0.9764], ["O", "4e", 0.0999, 0.1113, 0.921], ["O", "4e", 0.114, 0.5564, 0.8686], ["O", "4e", 0.1874, 0.7038, 0.2258], ["O", "4e", 0.2295, 0.5281, 0.6481], ["O", "4e", 0.3053, 0.5325, 0.1201], ["O", "4e", 0.31, 0.0932, 0.7988], ["O", "4e", 0.3307, 0.6245, 0.5104], ["O", "4e", 0.4191, 0.1519, 0.4274], ["O", "4e", 0.4589, 0.1478, 0.1416]], "relaxed_in": "r²SCAN+U (U = 2.3 eV on Co)", "starting_structure": "a measured one from the Crystallography Open Database"}, "values": {"curie_temperature_without_4f_moments_K": null, "mean_field_temperature_without_4f_moments_K": null, "curie_weiss_temperature_without_4f_moments_K": 4.6, "model_keeps_the_order": false, "magnon_bandwidth_meV": null, "mean_spins_with_what_they_induce_μB": {"Co": 3.0}, "chief_couplings": [{"pair": "Co–Co", "distance_Å": 3.23, "neighbours": 1, "J_meV": 1.19}, {"pair": "Co–Co", "distance_Å": 5.01, "neighbours": 2, "J_meV": -0.01}, {"pair": "Co–Co", "distance_Å": 6.52, "neighbours": 2, "J_meV": 0.0}, {"pair": "Co–Co", "distance_Å": 6.76, "neighbours": 1, "J_meV": 0.02}]}, "ground_state": {"method": "r²SCAN+U", "program": "our DFT code", "energy_above_hull_meV_per_atom": 2, "magnetic_order_without_4f_moments": "ferromagnetic", "kind_of_order_is_decided_in_this_method": false}, "notes_on_the_results": {"notes": ["They are fitted to E = −Σ J e·e over pairs of unit vectors, so a positive J favours parallel spins. There are 6 couplings, out to 7.4 Å, which take in those of longer bonds. Of the couplings, 2 are too small to tell from none, and taken as none. The fit misses the energies by 0.00 meV per spin, where those energies span 1.2 meV per spin. The 4f spins of Ho are left out, since those electrons are held in the core. So these results are for the other spins alone. In the real crystal the 4f spins couple to those, which can change the order, its temperature and its magnons, most where the other spins' own couplings are weak.", "All of one atom's couplings add up to: Co +1.18 meV.", "Cooled in UppASD, the model ends in a spiral or canted state, 0.02 meV per spin below this order. That gain is 3.3% of the cooled state's energy. In that state the Co–Co pairs at 5.01 Å that are parallel in this order have a mean cosine of −1.00, and the Co–Co pairs at 6.52 Å that are parallel in this order have a mean cosine of −1.00.", "In a classical Monte Carlo (UppASD) the cooled state orders at 0.16 K, against 4.7 K in mean field. Since that state isn't the collinear order that was calculated, neither of its temperatures is given as a value. In one direction its order has next to no stiffness, since its layers or chains are hardly coupled or since couplings cancel, and a lone layer or chain of such spins never quite orders. So the Monte Carlo's figure is only an estimate: the temperature at which the order spreads across the finite sample that was simulated, or across one of its layers. Whether and where the real crystal orders would depend on its anisotropy and on quantum fluctuations, which are left out.", "The remaining notes are on the crystal's structure and ground state.", "The magnetic order is undecided, since the lowest states are too close to rank with confidence."]}, "run_times": {"this_property": ["Our DFT code, r²SCAN+U single point, 12 runs (spin-polarised): from 27 s (68 atoms, 3×3×3 k-mesh) to 82 s (136 atoms, 8 k-points) on 16 vCPUs, summing to 9.9 min.", "UppASD, classical Heisenberg Monte Carlo temperature scan with the model's ground state (4 spins and 12 couplings per cell, supercells of some thousands of spins): 1.7 min on 16 vCPUs (AMD EPYC).", "Together these used 3.1 vCPU-hours."]}}